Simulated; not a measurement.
{"formula": "LaCoIrO6", "space_group": "P312", "property": "phonon spectrum", "method": {"name": "harmonic phonons by finite displacements in r²SCAN+U", "program": "The DFT code for the forces and phonopy 4.13 for the dynamical matrices, with our own scripts for the force constants, their interpolation and the sums", "known_error": "In our tests of r²SCAN on magnetic insulators, mostly with a U, the highest optical frequency at Γ, without any longitudinal shift, was typically 1% from the measured one and at worst 35% (17 crystals), and the entropy, which lacks the spins' part, up to 22% too low (4). Those tests had phonopy's usual interpolation, and not this one, which hasn't been tested against measurement. It's least sure for the softest sound waves, which it can make too stiff or too soft, and so for the displacements, above all in layers, chains or molecules."}, "notes": ["The force constants are from frozen waves at 6 distinct wavevectors, on a superlattice that is at least 10 Å across.", "In its magnetic state the force constants repeat in a cell 2 times the primitive one, in which modes are counted.", "The LO–TO splitting is from Born charges and ε∞ found by perturbation theory with PBEsol+U, on the crystal as relaxed in PBEsol+U, with a U of 3.32 eV on Co and 2.5 eV on Ir, so the longitudinal modes and the highest frequency are less sure than the rest.", "The modes are counted in a larger cell than the crystal's primitive one, and each wave holds several of the crystal's own. So Γ, the zone's boundary and a wave that doubles the cell are here the larger cell's, and no frequency counts as the crystal's value at one of those.", "The sums over the modes are given whether or not the crystal survives to each temperature, and leave out anharmonicity, thermal expansion and the spins' part.", "An instability between the calculated wavevectors could be missed, as could a weak one to a uniform strain.", "The Debye temperature is that of a Debye spectrum with the same mean frequency, and can lie far from the usual one, which rests on the sound waves.", "Wavevectors q are in the reciprocal axes of the conventional cell.", "The values leave out spin–orbit coupling.", "The remaining notes are on the crystal's structure and ground state.", "The magnetic orders were compared without spin–orbit coupling, which is strong on Ir, and can change which is lowest.", "r²SCAN+U can choose the wrong magnetic order, or give one to a crystal that really has none."], "caution": "The crystal's structure or ground state is in some doubt; see the notes after the results.", "values": {"has_imaginary_modes": false, "highest_frequency_cm-1": 740, "dispersion_in_the_larger_cell_cm-1": {"(ζ, 0, 0)": {"ζ = 0": [0, 0, 0, 24, 80, 95, 109, 109, 116, 125, 127, 155, 178, 208, 226, 245, 246, 247, 267, 269, 273, 293, 300, 304, 321, 341, 344, 344, 356, 366, 486, 490, 492, 494, 501, 503, 507, 508, 511, 529, 548, 568, 577, 578, 580, 582, 587, 609, 611, 633, 644, 674, 712, 740], "ζ = 1/4*": [32, 63, 66, 82, 96, 98, 99, 112, 119, 120, 130, 154, 174, 185, 214, 241, 243, 244, 263, 269, 286, 294, 297, 316, 327, 332, 345, 348, 354, 361, 485, 489, 494, 498, 500, 501, 504, 509, 513, 529, 547, 551, 572, 579, 588, 593, 606, 608, 610, 634, 659, 675, 711, 731], "ζ = 1/2": [23, 52, 64, 80, 95, 106, 106, 110, 119, 125, 150, 156, 172, 178, 226, 235, 243, 244, 269, 273, 279, 284, 296, 312, 315, 321, 352, 353, 357, 364, 482, 488, 494, 498, 499, 503, 507, 508, 511, 521, 543, 547, 569, 580, 587, 594, 603, 611, 629, 635, 674, 687, 708, 713]}, "(ζ, ζ, 0)": {"ζ = 0": [0, 0, 0, 24, 80, 95, 109, 110, 116, 125, 126, 155, 178, 208, 226, 245, 246, 247, 267, 269, 273, 293, 301, 303, 321, 341, 344, 344, 356, 366, 486, 490, 492, 494, 502, 504, 507, 508, 511, 527, 546, 568, 577, 577, 580, 582, 587, 609, 610, 634, 642, 675, 711, 740], "ζ = 1/3*": [67, 67, 71, 78, 90, 105, 107, 114, 117, 119, 133, 163, 183, 189, 211, 222, 231, 241, 274, 285, 288, 301, 307, 309, 329, 333, 335, 352, 356, 357, 484, 486, 492, 493, 496, 498, 508, 511, 516, 521, 546, 550, 570, 580, 591, 593, 596, 605, 621, 662, 675, 681, 705, 710], "ζ = 1/2": [23, 52, 64, 80, 95, 106, 106, 110, 119, 125, 150, 156, 172, 178, 226, 235, 243, 244, 269, 273, 279, 284, 296, 312, 315, 321, 352, 353, 357, 364, 482, 488, 494, 498, 499, 503, 507, 508, 511, 521, 543, 547, 569, 580, 587, 594, 603, 611, 629, 635, 674, 687, 708, 713]}, "(0, 0, ζ)": {"ζ = 0": [0, 0, 0, 24, 80, 95, 109, 109, 110, 125, 155, 158, 178, 209, 226, 245, 246, 246, 269, 273, 287, 296, 300, 302, 321, 341, 344, 344, 356, 366, 486, 489, 492, 493, 494, 503, 508, 508, 511, 514, 545, 568, 577, 578, 581, 587, 608, 610, 611, 632, 642, 674, 711, 740], "ζ = 1/4*": [42, 44, 56, 71, 76, 88, 98, 107, 115, 118, 154, 170, 174, 213, 230, 233, 236, 248, 274, 275, 295, 303, 304, 310, 320, 334, 343, 348, 352, 362, 487, 488, 491, 496, 499, 500, 505, 509, 515, 517, 545, 562, 575, 577, 586, 595, 599, 600, 606, 637, 668, 682, 713, 735], "ζ = 1/2": [52, 64, 71, 71, 87, 87, 106, 107, 112, 119, 150, 171, 179, 219, 223, 225, 236, 245, 280, 284, 305, 310, 310, 313, 315, 321, 347, 348, 353, 354, 485, 490, 492, 498, 498, 499, 504, 507, 515, 520, 545, 562, 569, 586, 589, 590, 591, 594, 604, 629, 687, 704, 714, 717]}}, "density_of_states": {"bin_width_cm-1": 40, "percent_of_modes": [1, 6, 10, 5, 4, 5, 7, 8, 10, 1, 0, 0, 17, 5, 9, 6, 3, 4, 1]}, "mean_frequency_cm-1": 370, "mean_frequency_by_element_cm-1": {"La": 109, "Co": 326, "Ir": 200, "O": 449}, "debye_temperature_of_the_mean_frequency_K": 710, "widest_gap_cm-1": 115, "branch_groups": [{"branches": 18, "range_cm-1": [0, 250], "kinetic_energy_percent": {"O": 33, "La": 32, "Ir": 25}}, {"branches": 12, "range_cm-1": [261, 366], "kinetic_energy_percent": {"O": 70, "Co": 22}}, {"branches": 10, "range_cm-1": [481, 532], "kinetic_energy_percent": {"O": 86, "Co": 13}}, {"branches": 14, "range_cm-1": [542, 740], "kinetic_energy_percent": {"O": 94}}], "zero_point_energy_meV_per_atom": 68.8, "vibrational_free_energy_meV_per_atom": {"50 K": 69, "100 K": 67, "200 K": 57, "298 K": 41, "600 K": -45, "1000 K": -214}, "vibrational_entropy_J_per_K_mol_atoms": {"50 K": 1.8, "100 K": 5.3, "200 K": 12.8, "298 K": 19.5, "600 K": 34.3, "1000 K": 46.4}, "isochoric_heat_capacity_J_per_K_mol_atoms": {"50 K": 3.3, "100 K": 7.5, "200 K": 14.5, "298 K": 18.7, "600 K": 23.0, "1000 K": 24.2}, "isochoric_specific_heat_at_298_K_J_per_g_K": 0.345, "mean_on_site_force_constant_N_per_m": {"La": 122, "Co": 441, "Ir": 735, "O": 218}, "rms_displacement_along_one_axis_at_298_K_Å": {"La": 0.086, "Co": 0.066, "Ir": 0.064, "O": 0.09}, "rms_displacement_along_one_axis_at_0_K_Å": {"La": 0.036, "Co": 0.035, "Ir": 0.027, "O": 0.056}, "rms_displacement_by_axis_at_298_K_Å": {"La": {"c": 0.069, "perpendicular to c": 0.094}, "Co": {"c": 0.073, "perpendicular to c": 0.063}, "Ir": {"c": 0.07, "perpendicular to c": 0.06}, "O": {"c": 0.094, "perpendicular to c": 0.087}}}, "structure": {"cell": {"a": 5.053, "c": 5.208}, "sites": [["La", "1a", 0, 0, 0], ["Co", "1d", "1/3", "2/3", 0.5], ["Ir", "1f", "2/3", "1/3", 0.5], ["O", "6l", 0.0035, 0.3724, 0.7028]], "relaxed_in": "r²SCAN+U (U = 2.3 eV on Co)", "starting_structure": "a calculated one from the Alexandria database"}, "ground_state": {"method": "r²SCAN+U", "program": "dft", "energy_above_hull_meV_per_atom": 8, "magnetic_order": "antiferromagnetic", "kind_of_order_is_decided_in_this_method": null}, "notes_on_the_results": {"notes": ["For the interpolation, each force constant, apart from the dipoles' part, which is summed by Ewald's method, is shared among its pair's periodic images, with weights that fall as the seventh power of their distance, and the shares are then adjusted to meet Born and Huang's conditions of rotational invariance and zero stress. That leaves the modes at the superlattice's own wavevectors as they were calculated.", "At Γ the optical modes are at 24, 80, 95, 109, 109, 110, 116, 125, 155, 178, 208, 226, 245, 246, 246, 267, 269, 273, 293, 300, 302, 321, 341, 344, 344, 356, 366, 486, 489, 492, 493, 494, 503, 504, 508, 508, 511, 545, 568, 577, 577, 580, 581, 587, 608, 610, 611, 635, 674, 711 and 740 cm⁻¹. That is without the field of a longitudinal wave, which raises no mode above the highest.", "On the zone's boundary, where a wave doubles the cell, the lowest mode at each point is 23 cm⁻¹ at q = (1/2, 0, 0), 52 cm⁻¹ at q = (0, 0, 1/2), 53 cm⁻¹ at q = (1/4, 0, 1/4), 58 cm⁻¹ at q = (1/4, 1/4, 1/4) and 82 cm⁻¹ at q = (1/2, −1/4, 1/4). The softest has 47% of its kinetic energy on La, 27% on Ir and 19% on O, and moves the atoms mostly perpendicular to c.", "The forces are those of its calculated antiferromagnetic order at 0 K.", "The dispersion's lines are in the reciprocal axes of the conventional cell, and run from Γ up to the wave that doubles the cell in which modes are counted, so each point also has the modes that are folded onto it. A point with * is interpolated, which is least sure for the lowest branches, and can make a real mode imaginary, or an imaginary one real. At ζ = 0 the longitudinal modes have their shift for that direction. The moments make some equivalent directions unlike. Each line is only one of those, and its indices don't say which.", "The remaining notes are on the crystal's structure and ground state.", "In its magnetic order, a distortion shifts atoms by up to 0.01 Å, which is averaged out in the structure that is given.", "The crystal has moments on Ir, which has no U, and in our tests on such compounds the gap in r²SCAN+U was typically a third of HSE06's."]}, "run_times": {"this_property": ["r²SCAN+U single point, 247 runs (spin-polarised): from 1.9 min (36 atoms, 128 k-points) to 8.7 min (72 atoms, 64 k-points) on 16 vCPUs (AMD EPYC), summing to 21 h.", "PBEsol+U single point, 8 runs (36 atoms, spin-polarised): from 12 s (30 k-points) to 48 s (120 k-points) on 16 vCPUs (AMD EPYC), summing to 3.4 min.", "PBEsol+U search for the lowest filling of the orbitals (36 atoms, 9 k-points, spin-polarised, light settings): 4.3 min on 4 vCPUs (AMD EPYC).", "PBEsol+U relaxation (36 atoms, 48 k-points, spin-polarised, 11 steps): 95 s on 16 vCPUs (AMD EPYC).", "PBEsol+U single point with band energies, 2 runs (36 atoms, 98 k-points, spin-polarised): 60 s (bands at 26 k-points) and 2.1 min (bands at 120 k-points) on 16 vCPUs (AMD EPYC).", "PBEsol+U DFPT permittivity and Born charges with their ground state (36 atoms, 98 k-points, further k-points of its own for the field's response, spin-polarised): 6.0 min on 16 vCPUs (AMD EPYC).", "phonopy, phonon spectrum and thermal properties from given force constants (18 atoms): 4 s on 4 vCPUs (AMD EPYC).", "phonopy, phonon spectrum and thermal properties from given force constants (18 atoms): 36 s on 1 vCPU (Intel Xeon).", "phonopy, phonon density of states from given force constants (18 atoms): 13 s on 1 vCPU (Intel Xeon).", "phonopy, phonon dispersion from given force constants (18 atoms): 1 s on 1 vCPU (Intel Xeon).", "Together these used 347 vCPU-hours."]}}